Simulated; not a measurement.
{"formula": "YAgIn5", "space_group": "P4/mmm", "property": "plasma frequency and Fermi velocity", "method": {"name": "r²SCAN", "program": "The DFT code and BoltzTraP2 26.3.1", "known_error": "In our tests on 28 metals, its plasma frequencies missed the measured ones by 13% in the median and were mostly too high, most of all in the magnets Fe and FeSn, at 1.7 and 2.6 times the measured."}, "notes": ["BoltzTraP2 interpolated the bands from 1890 irreducible k-points. The sums over the Fermi surface are at 300 K, without spin–orbit coupling. The plasma frequency is Drude's, unscreened. All electrons are taken to have one mean free path λ, which isn't calculated. Correlations that make electrons heavier are left out."], "structure": {"cell": {"a": 4.831, "c": 7.379}, "sites": [["Y", "1a", 0, 0, 0], ["Ag", "1b", 0, 0, 0.5], ["In", "1c", 0.5, 0.5, 0], ["In", "4i", 0, 0.5, 0.2906]], "relaxed_in": "r²SCAN", "starting_structure": "a calculated one from the Alexandria database"}, "values": {"plasma_frequency_eV": 5.82, "rms_fermi_velocity_1e5_m_per_s": 9.04, "resistivity_times_mean_free_path_1e-16_ohm_m2": 14.1, "lowest_plasma_frequency_eV": 4.87, "highest_plasma_frequency_eV": 6.23, "resistivity_times_mean_free_path_along_best_axis_1e-16_ohm_m2": 12.6, "resistivity_times_mean_free_path_along_worst_axis_1e-16_ohm_m2": 18.3}, "ground_state": {"method": "r²SCAN", "program": "dft", "energy_above_hull_meV_per_atom": 38, "magnetic_order": "none"}, "notes_on_the_results": {"notes": ["The plasma frequency is 6.23 eV in the ab plane and 4.87 along c, with a root mean square of 5.82. On their own k-mesh, these sums have 0.39 states per eV and atom at the Fermi level.", "The resistivity times λ is 12.6 × 10⁻¹⁶ Ω m² in the ab plane and 18.3 along c, with a harmonic mean of 14.1."]}, "run_times": {"this_property": ["r²SCAN single point with band energies, 2 runs (7 atoms, 256 k-points): 14 s (bands at 54 k-points) and 16 s (bands at 126 k-points) on 4 vCPUs (AMD EPYC).", "r²SCAN single point with band energies, 7 runs (7 atoms, 256 k-points): from 8 s (bands at 320 k-points) to 28 s (bands at 1,890 k-points) on 16 vCPUs (AMD EPYC), summing to 1.7 min.", "BoltzTraP2, band interpolation and Boltzmann transport, 5 runs (7 atoms, 4 bands): from 7 s (54 irreducible k-points) to 25 s (1,890 irreducible k-points) on 4 vCPUs (AMD EPYC), summing to 60 s.", "Together these used 33 vCPU-minutes."]}}